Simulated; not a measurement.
{"formula": "V9Mo", "space_group": "C2/m", "property": "magnetic moments under pressure", "method": {"name": "r²SCAN, from cells of slightly less and more volume with the shape and atoms relaxed, at 0 K", "program": "dft", "known_error": "In our tests of r²SCAN on three strongly magnetic metals, the net moment's fall with pressure was within 12% of the measured one in two of them, but three times too small in YFe₂, and in 29 crystals whose d ln m/d ln V was 1 or more, another meta-GGA found no magnetic order in half, and typically differed by a factor of two in the rest."}, "notes": ["The remaining notes are on the crystal's structure and ground state.", "r²SCAN can give a metal moments that are too large, or that the real one lacks, and can choose the wrong order."], "structure": {"cell": {"a": 12.225, "b": 4.254, "c": 5.313, "beta": 98.01}, "sites": [["V", "2a", 0, 0, 0], ["V", "4i", 0.2017, 0, 0.4044], ["V", "4i", 0.2019, 0, 0.9064], ["V", "4i", 0.3984, 0, 0.8079], ["V", "4i", 0.3996, 0, 0.3023], ["Mo", "2c", 0, 0, 0.5]], "relaxed_in": "r²SCAN", "starting_structure": "a guess, made by putting other elements into another crystal's structure, and relaxing or resizing it with learned potentials"}, "values": {"log_moment_slope_with_log_volume": 6.61, "hydrostatic_bulk_modulus_GPa": 158}, "ground_state": {"method": "r²SCAN", "program": "dft", "energy_above_hull_meV_per_atom": 6, "magnetic_order": "antiferromagnetic"}, "notes_on_the_results": {"notes": ["With 2% less and more volume (steps of 0.02 in ln V), and the shape and atoms relaxed, in the same magnetic order, the pressure changes by +3.26 and −3.07 GPa, which is a bulk modulus of 158 GPa. Each 1% of volume changes a by 0.30%, b by 0.36% and c by 0.34%, and the angles too.", "The integral of the spin density's size, which is 0.71 μB per atom, changes by −14.21% when squeezed and by +12.25% when stretched, so d ln m/d ln V is 6.61."]}, "run_times": {"this_property": ["r²SCAN relaxation in a fixed cell, 7 runs (20 atoms, 336 k-points, spin-polarised): from 90 s (2 steps) to 3.0 min (4 steps) on 16 vCPUs (AMD EPYC), summing to 16 min."]}}